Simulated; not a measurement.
{"film": "amorphous Si₂N₂O", "guest": "Ga", "method": "Plane-wave PAW DFT in our DFT code, at Γ, in fixed periodic cells with one added atom of the guest. Many starts were proposed by a learned potential, and r²SCAN found every structure here, with a cutoff of 330 eV, coarse grids and a held total spin. Energies are single points at those structures, with a free spin and the program's search for lower electronic states, in r²SCAN, r²SCAN+rVV10 and PBEsol at 570 eV, and in HSE06 and DD-PBE0 at 510 eV. (The cutoffs are smooth, and the program's warnings quote their upper ends, 10% higher.) Another method may prefer another site, spin or path than r²SCAN's. DD-PBE0 is PBE0 with 1/ε∞ of exact exchange, here 0.3. A full shell with a wide gap was tested for a magnetic state only in r²SCAN. There is no spin–orbit coupling, and no thermal or zero-point term. A cell's highest filled and lowest empty Kohn–Sham levels are given where they lie at the guest, shifted for its images, which can put them outside the gap.", "cells": "The film is modelled by 6 periodic cells, with no surface, which were chosen from 32 for a low energy, a wide gap and few dangling bonds. First the learned potential PET-MAD-S 1.6 quenched 1 from the melt at a median rate of about 60 K/ps, with springs to keep hot anions from pairing; learned NEP potentials quenched 5 from the melt at a median rate of about 4 K/ps and a chosen density, with springs against gas molecules, and the learned PET-MAD-S 1.6 annealed those. r²SCAN, in an earlier build of our DFT code, then aged each by keeping whichever of over 100 local disturbances lowered it, and r²SCAN+rVV10 relaxed it to zero stress. This record uses 3 of them.", "check_against_measurements": "We found no measured energy of solution or charge level to check these against. Ten ions' bonds in silica, two silicate glasses and As₂Se₃ were a mean of 3.7% from those in X-ray absorption, and mostly too long, which missed our mark of 3%. The measured ions have compensating charges nearby, which these lack, and six are in a glass of another composition.", "known_errors": "Cells scatter by a median 0.14 eV, and in 10 trials another seed's first search moved the stablest energy by a mean of 0.15 eV (each about 6% of a typical one), and at worst by 0.65 eV. In cells four times as large, 9 energies at charge +1 moved by a mean of 0.02 eV (about 1%), 16 at +2 by 0.10 eV (2%), and 10 at higher charges by 0.25 eV (5%), and at worst by 0.53 eV. About a tenth of charged sites have a potential that is centred away from the guest, and can be further off. VASP's r²SCAN, at the same structures, differed from 21 energies of solution by a mean of 0.04 eV (1.5%). A search twice as hard found a site over 0.1 eV lower for 16 of 81 charges, and ended that much higher for 3. Real films have rarer and deeper sites, and other defects, than a few small cells do, and their density may differ.", "film_alone": {"atoms_in_a_cell": {"N": 44, "O": 22, "Si": 44}, "density_g_per_cm3": 2.84, "r²SCAN_permittivity_at_Γ_as_a_median_of_three_cells": {"static": 6.3, "optical": 3.3}, "gap_at_Γ_eV": {"r²SCAN": 3.74, "r²SCAN+rVV10": 3.68, "PBEsol": 3.19, "HSE06": 4.68, "DD-PBE0": 5.89}, "flaws_summed_over_these_cells": {"O with 3 bonds": 1, "Si with 5 bonds": 1, "N with 4 bonds": 1, "N with 2 bonds": 1}}, "definitions": "An energy of solution is that of moving one atom from its own crystal (orthorhombic (α) Ga, relaxed in each semilocal method on a dense mesh), or from the vacuum, to the lowest site found in a cell. Any electrons go to or from the middle of that method's gap. A real contact sets another Fermi level, and each eV higher adds the charge × 1 eV, so a negative energy needn't mean that the metal dissolves. A charge is the whole cell's, and needn't be the guest's oxidation state. Its images are corrected by Kumagai and Oba's scheme. Charges from 0 to +3 were tried. A learned potential relaxed over 100 starts in a cell, in its voids and its bonds, and at each charge r²SCAN relaxed the lowest few and some others. In cell 1 r²SCAN also started from low sites found there for In. The guest replaces no atom, so a slow reaction with the film could end lower. A charge has values only if r²SCAN leaves no loose electron, hole or spin in the film in at least half of the cells, though the film's own bonds may take up or give a pair of electrons. A level under 0 or over the gap lies in a band. Two of the film's atoms count as bonded up to 0.33 Å over their covalent radii's sum, unless both are Si, Ge, B or P and they share two or more N, O or C neighbours. A bond is listed as broken or made only if their distance also changes by over 0.5 Å, and a metal's contacts with metals, Si or Ge aren't listed.", "stablest_charge_at_mid-gap": {"r²SCAN": "+1", "r²SCAN+rVV10": "+1", "PBEsol": "+1", "HSE06": "+1", "DD-PBE0": "+1"}, "its_mean_energy_of_solution_eV": {"from_its_crystal": {"r²SCAN": 1.11, "r²SCAN+rVV10": 0.94, "PBEsol": 1.04}, "from_the_free_atom": {"r²SCAN": -1.72, "r²SCAN+rVV10": -2.09, "PBEsol": -2.02, "HSE06": -1.69, "DD-PBE0": -1.79}}, "references'_moments_μB": {"the_free_atom": 1.0}, "mean_charge_levels_over_the_valence_edge_eV": {"r²SCAN": {"+3/+1": -0.07, "+1/0": 2.17}, "r²SCAN+rVV10": {"+3/+1": -0.06, "+1/0": 2.16}, "PBEsol": {"+3/+1": -0.15, "+1/0": 2.03}, "HSE06": {"+3/+1": 0.55, "+1/0": 2.93}, "DD-PBE0": {"+3/+1": 1.17, "+1/0": 3.59}}, "methods_agree_on": {"the_stablest_charge": true, "the_sign_from_its_crystal": true, "the_sign_from_the_free_atom": true}, "by_charge": {"0": {"mean_from_its_crystal_eV": {"r²SCAN": 1.42, "r²SCAN+rVV10": 1.26, "PBEsol": 1.48}, "mean_from_the_free_atom_eV": {"r²SCAN": -1.42, "r²SCAN+rVV10": -1.77, "PBEsol": -1.59, "HSE06": -1.1, "DD-PBE0": -1.14}, "r²SCAN_lowest_sites": {"cell 1": {"from_its_crystal_eV": 2.1, "film's_bonds_changed": "none", "neighbours_Å": "O 2.16", "guest's_Bader_charge_e": 0.61, "cell's_moment_μB": 1.0, "guest's_Hirshfeld_moment_μB": 0.29, "atoms_within_3.6_Å_of_the_guest_xyz": "O -1.56 1.36 0.61; O -0.12 2.24 -1.36; Si -0.50 1.86 1.90; O 0.50 -2.25 -1.81; Si 0.63 3.09 -0.16; N 2.15 2.34 0.07; O -0.97 -2.56 1.66; N -3.27 -0.54 0.61; Si -3.18 1.14 0.59; O 0.75 1.64 2.98; Si 3.25 1.13 0.63; N -2.24 -2.65 -0.83; N 3.53 0.02 -0.67; N -2.82 -0.46 -2.19"}, "cell 2": {"from_its_crystal_eV": 1.27, "film's_bonds_changed": {"broken": {"Si–N": 1, "Si–O": 2}, "made": {"Si–Si": 1}}, "neighbours_Å": "O 1.88, N 1.93, O 2.00", "cell's_moment_μB": 1.0, "guest's_Hirshfeld_moment_μB": 0.56, "highest_filled_level": {"over_the_film's_valence_edge_eV": 1.79, "share_on_the_guest": 0.51}, "lowest_empty_level": {"over_the_film's_valence_edge_eV": 3.37, "share_on_the_guest": 0.39}, "atoms_within_3.6_Å_of_the_guest_xyz": "O -0.27 -1.15 1.46; N 1.80 -0.59 -0.38; O -0.26 0.07 -1.98; Si 2.48 0.11 -1.73; N -3.00 0.50 -0.97; Si 2.84 -1.24 0.79; Si 0.33 -0.96 -3.03; N -1.37 2.94 -0.14; O 2.52 -0.45 2.17; N 2.25 1.90 -1.65; O 0.44 -2.45 -2.34; Si -0.61 -2.46 2.30; O 1.88 2.75 0.91"}, "cell 3": {"from_its_crystal_eV": 0.88, "film's_bonds_changed": {"broken": {"Si–N": 4, "Si–O": 2}, "made": {"Si–N": 2, "Si–O": 2, "Si–Si": 1}}, "neighbours_Å": "N 1.88, N 1.89, N 1.90, Si 2.65", "cell's_moment_μB": 1.0, "guest's_Hirshfeld_moment_μB": 0.21, "highest_filled_level": {"over_the_film's_valence_edge_eV": 1.0, "share_on_the_guest": 0.19}, "lowest_empty_level": {"over_the_film's_valence_edge_eV": 2.37, "share_on_the_guest": 0.21}, "atoms_within_3.6_Å_of_the_guest_xyz": "N 0.57 1.32 1.21; N -1.71 0.44 -0.68; N 0.75 -1.74 0.21; Si 0.25 -0.54 -2.58; Si -1.26 1.15 -2.14; N 2.81 0.09 0.29; Si 2.38 -1.61 0.72; Si 2.23 1.22 1.56; Si -2.77 1.04 0.42; N -0.77 -1.99 -2.10; Si 0.20 -2.83 -0.97; O -0.29 2.45 -1.85; Si -0.36 2.62 1.77; N 1.85 0.18 -2.63; Si 2.91 0.76 -1.40; N -2.03 2.40 1.32; N -3.14 -0.20 1.58; N 2.37 2.43 -1.19"}}}, "+1": {"mean_from_its_crystal_eV": {"r²SCAN": 1.11, "r²SCAN+rVV10": 0.94, "PBEsol": 1.04}, "mean_from_the_free_atom_eV": {"r²SCAN": -1.72, "r²SCAN+rVV10": -2.09, "PBEsol": -2.02, "HSE06": -1.69, "DD-PBE0": -1.79}, "r²SCAN_lowest_sites": {"cell 1": {"from_its_crystal_eV": 1.38, "charge_correction_in_that_eV": 0.29, "film's_bonds_changed": "none", "neighbours_Å": "O 2.39, O 2.45", "guest's_Bader_charge_e": 0.84, "cell's_moment_μB": 0, "lowest_empty_level": {"over_the_film's_valence_edge_eV": 3.51, "share_on_the_guest": 0.5}, "atoms_within_3.6_Å_of_the_guest_xyz": "O -1.05 -1.76 1.24; O -1.42 1.96 0.39; O 0.38 -1.42 -2.13; N -2.32 -1.82 -1.22; Si -0.75 2.78 1.66; N -3.31 0.26 0.23; O 0.55 2.26 2.48; Si -2.31 -2.52 0.45; Si -1.08 -2.05 -2.56; N 1.62 -3.06 -0.32; Si 1.70 -2.39 -1.87; N 1.37 -1.98 2.54; O -0.28 3.05 -1.73; Si -0.32 -2.36 2.62; O 2.96 1.11 1.63"}, "cell 2": {"from_its_crystal_eV": 0.97, "charge_correction_in_that_eV": 0.28, "film's_bonds_changed": {"broken": {"Si–N": 1, "Si–O": 2}, "made": {"Si–Si": 1}}, "neighbours_Å": "O 1.76, O 1.82, N 1.83", "cell's_moment_μB": 0, "lowest_empty_level": {"over_the_film's_valence_edge_eV": 2.82, "share_on_the_guest": 0.3}, "atoms_within_3.6_Å_of_the_guest_xyz": "O -0.42 -0.48 1.64; O -0.39 0.51 -1.70; N 1.82 -0.06 -0.18; O 0.42 -1.88 -2.12; Si 0.29 -0.42 -2.86; Si 2.49 0.70 -1.53; Si 2.87 -0.68 1.03; Si -0.67 -1.86 2.51; N -3.00 1.07 -0.73; N 0.57 -3.38 0.10; O 2.47 0.12 2.38"}, "cell 3": {"from_its_crystal_eV": 0.99, "charge_correction_in_that_eV": 0.23, "film's_bonds_changed": {"broken": {"Si–N": 4, "Si–O": 2}, "made": {"Si–N": 2, "Si–O": 2, "Si–Si": 1}}, "neighbours_Å": "N 1.83, N 1.84, N 1.86", "guest's_Bader_charge_e": 1.69, "cell's_moment_μB": 0, "lowest_empty_level": {"over_the_film's_valence_edge_eV": 2.36, "share_on_the_guest": 0.12}, "atoms_within_3.6_Å_of_the_guest_xyz": "N 0.69 1.40 0.94; N 0.89 -1.60 -0.20; N -1.50 0.48 -0.99; Si -2.64 1.10 0.09; N 2.93 0.16 0.02; Si 2.36 1.28 1.28; Si 2.52 -1.53 0.41; Si -1.15 1.21 -2.47; Si 0.34 -2.75 -1.33; Si -0.25 2.72 1.47; Si 0.30 -0.52 -3.12; N -0.62 -1.90 -2.47; N -2.99 -0.15 1.24; N -1.91 2.46 1.00; O -0.16 2.49 -2.19; N 1.82 0.23 -2.84; Si 2.99 0.82 -1.67"}}}, "+2": {"mean_from_its_crystal_eV": {"r²SCAN": 3.31, "r²SCAN+rVV10": 3.08, "PBEsol": 3.09}, "mean_from_the_free_atom_eV": {"r²SCAN": 0.47, "r²SCAN+rVV10": 0.05, "PBEsol": 0.02, "HSE06": 0.44, "DD-PBE0": 0.33}, "r²SCAN_lowest_sites": {"cell 1": {"from_its_crystal_eV": 3.21, "charge_correction_in_that_eV": 0.96, "film's_bonds_changed": {"broken": {"Si–N": 1, "Si–O": 1}, "made": {"Si–O": 2}}, "neighbours_Å": "N 1.98, O 1.99, O 2.11", "guest's_Bader_charge_e": 1.33, "cell's_moment_μB": 1.0, "guest's_Hirshfeld_moment_μB": 0.61, "lowest_empty_level": {"over_the_film's_valence_edge_eV": 0.47, "share_on_the_guest": 0.57}, "atoms_within_3.6_Å_of_the_guest_xyz": "N 1.29 1.19 0.91; O -0.43 1.80 -0.72; O -1.47 0.67 1.36; Si 0.39 2.62 0.53; O 0.38 -2.73 -1.06; Si -0.70 1.45 2.66; O 1.98 0.12 -2.44; Si 2.82 0.54 1.30; N 3.35 -0.49 0.02; N -2.93 -0.96 -1.54; Si -1.36 2.64 -1.80; Si -3.23 0.65 1.27"}, "cell 2": {"from_its_crystal_eV": 3.16, "charge_correction_in_that_eV": 1.12, "film's_bonds_changed": {"broken": {"Si–O": 2}, "made": {"Si–N": 1}}, "neighbours_Å": "O 1.85, N 2.13, N 2.34", "guest's_Bader_charge_e": 1.32, "cell's_moment_μB": 1.0, "guest's_Hirshfeld_moment_μB": 0.56, "highest_filled_level": {"over_the_film's_valence_edge_eV": -0.89, "share_on_the_guest": 0.49}, "lowest_empty_level": {"over_the_film's_valence_edge_eV": 0.7, "share_on_the_guest": 0.51}, "atoms_within_3.6_Å_of_the_guest_xyz": "O -0.30 -0.87 -1.61; N -1.41 1.56 0.35; N 2.06 0.45 -1.03; O 1.72 1.56 1.30; O -0.48 2.19 -2.17; Si 2.70 -1.20 -1.07; Si -3.06 0.92 -0.09; O 0.28 -2.68 1.80; Si 0.27 -2.08 -2.48; Si 2.82 1.61 0.10; Si -1.25 2.22 2.03; Si -1.61 2.70 -1.11; N -3.22 -0.72 -0.47; N 2.79 -1.96 0.39; N -0.07 1.59 3.10; Si 2.21 0.40 -2.77"}, "cell 3": {"from_its_crystal_eV": 3.56, "charge_correction_in_that_eV": 1.11, "film's_bonds_changed": "none", "neighbours_Å": "N 1.83, N 1.98, O 2.37", "guest's_Bader_charge_e": 1.18, "cell's_moment_μB": 1.0, "guest's_Hirshfeld_moment_μB": 0.52, "highest_filled_level": {"over_the_film's_valence_edge_eV": -1.66, "share_on_the_guest": 0.46}, "lowest_empty_level": {"over_the_film's_valence_edge_eV": -0.06, "share_on_the_guest": 0.49}, "atoms_within_3.6_Å_of_the_guest_xyz": "N -1.78 -0.05 -0.44; N 0.42 1.26 1.47; O -0.55 -1.77 1.47; Si 0.92 -2.43 1.11; Si -1.87 -0.17 -2.13; Si 1.07 0.14 2.69; N 0.96 -2.67 -0.63; N 1.35 2.47 -0.94; Si -0.25 2.51 -1.70; Si -2.95 0.29 0.73; Si 1.28 2.65 0.81; O -1.23 2.77 -0.42; N 1.85 -1.32 2.10; N -1.02 1.27 -2.65; Si -1.06 1.66 2.64; Si 0.34 -2.47 -2.19; N -1.22 -1.74 -2.59; N -2.53 1.64 1.76; N -0.45 0.30 3.45"}}}, "+3": {"mean_from_its_crystal_eV": {"r²SCAN": 4.99, "r²SCAN+rVV10": 4.74, "PBEsol": 4.53}, "mean_from_the_free_atom_eV": {"r²SCAN": 2.15, "r²SCAN+rVV10": 1.71, "PBEsol": 1.46, "HSE06": 1.89, "DD-PBE0": 1.76}, "r²SCAN_lowest_sites": {"cell 1": {"from_its_crystal_eV": 5.38, "charge_correction_in_that_eV": 2.2, "film's_bonds_changed": {"broken": {"Si–N": 1, "Si–O": 1}, "made": {"Si–O": 2}}, "neighbours_Å": "N 1.85, N 2.08, O 2.09, N 2.14", "guest's_Bader_charge_e": 1.72, "cell's_moment_μB": 0, "lowest_empty_level": {"over_the_film's_valence_edge_eV": 1.52, "share_on_the_guest": 0.24}, "atoms_within_3.6_Å_of_the_guest_xyz": "N -1.27 0.65 1.19; N -0.16 0.70 -1.95; O 0.43 -2.03 -0.20; N 1.97 0.08 0.83; N 1.69 2.24 -0.46; Si 1.51 1.44 -1.99; Si -0.43 0.96 2.70; Si 2.12 1.87 1.18; N 0.79 2.10 2.24; Si -0.90 -0.63 -3.04; Si 1.91 -0.84 2.51; Si -0.51 -2.93 -1.38; Si 3.21 -0.29 -0.64; Si -2.96 1.05 1.03; O -0.12 -2.00 -2.67; Si 2.03 -2.66 0.34; N 0.37 -0.49 3.31; Si -1.13 2.21 -2.32; N 2.79 0.35 -2.17"}, "cell 2": {"from_its_crystal_eV": 4.58, "charge_correction_in_that_eV": 2.42, "film's_bonds_changed": {"broken": {"Si–O": 2}, "made": {"Si–N": 1}}, "neighbours_Å": "O 1.76, N 1.98, N 1.99, O 2.06", "guest's_Bader_charge_e": 1.89, "cell's_moment_μB": 0, "lowest_empty_level": {"over_the_film's_valence_edge_eV": 1.27, "share_on_the_guest": 0.31}, "atoms_within_3.6_Å_of_the_guest_xyz": "O -0.27 -1.58 -0.74; N -1.36 0.99 1.05; N 1.97 -0.03 -0.22; O -0.44 1.52 -1.32; Si -1.66 2.23 -0.34; O 1.69 1.02 2.18; Si 2.78 1.01 1.02; Si -3.07 0.36 0.61; Si 2.59 -1.74 -0.46; Si 2.61 0.96 -1.55; Si 0.28 -2.75 -1.72; Si -0.02 1.56 -3.01; Si -1.26 1.64 2.78; N -3.10 1.41 -0.73; N -3.26 -1.26 0.24; N 1.65 1.15 -2.94"}, "cell 3": {"from_its_crystal_eV": 5.02, "charge_correction_in_that_eV": 2.36, "film's_bonds_changed": {"broken": {"Si–N": 1}, "made": {"Si–O": 1}}, "neighbours_Å": "N 1.80, N 1.91, N 1.95, O 2.21", "guest's_Bader_charge_e": 1.71, "cell's_moment_μB": 0, "lowest_empty_level": {"over_the_film's_valence_edge_eV": 1.12, "share_on_the_guest": 0.24}, "atoms_within_3.6_Å_of_the_guest_xyz": "N -1.71 0.10 -0.58; N 1.03 -1.47 -0.66; N 0.55 1.33 1.32; O -0.44 -1.62 1.43; Si 1.06 -2.16 0.95; Si -1.79 0.02 -2.27; Si 1.21 0.28 2.61; Si -2.87 0.40 0.61; Si 0.47 -2.04 -2.17; O -1.08 2.78 -0.49; N 1.98 -1.21 2.07; N 1.49 2.53 -1.08; Si 1.41 2.74 0.67; Si -0.12 2.62 -1.81; Si -0.98 1.75 2.55; N -0.91 1.44 -2.78; N -1.09 -1.52 -2.73; N -0.32 0.42 3.37; N -2.44 1.73 1.67; Si -1.94 -2.18 1.86; O -2.93 -0.91 1.60"}}}}, "doubts": ["Some of these results are doubtful; see the notes after them."], "notes_on_the_results": {"doubts": ["At charge 0 in cell 2, the guest binds to or undoes a flaw of the cell's own (Si with 5 bonds), which may hold some of the charge, and may be rarer in a real film.", "At charge 0 in cell 3, the program questions the state or energy in r²SCAN, r²SCAN+rVV10, PBEsol, HSE06 and DD-PBE0 (unconfirmed_state).", "At charge 0 in cell 3, the guest binds to or undoes a flaw of the cell's own (N with 2 bonds), which may hold some of the charge, and may be rarer in a real film.", "At charge +1 in cell 2, the guest binds to or undoes a flaw of the cell's own (Si with 5 bonds), which may hold some of the charge, and may be rarer in a real film.", "At charge +1 in cell 3, the guest binds to or undoes a flaw of the cell's own (N with 2 bonds), which may hold some of the charge, and may be rarer in a real film.", "At charge +2 in cell 2, the guest binds to or undoes a flaw of the cell's own (O with 3 bonds, Si with 5 bonds), which may hold some of the charge, and may be rarer in a real film.", "At charge +2 in cell 2, the film ends 0.26 eV lower in r²SCAN once the guest is taken out again, and that gain isn't counted.", "At charge +2 in cell 3, the guest binds to or undoes a flaw of the cell's own (N with 2 bonds), which may hold some of the charge, and may be rarer in a real film.", "At charge +3 in cell 2, the guest binds to or undoes a flaw of the cell's own (O with 3 bonds, Si with 5 bonds), which may hold some of the charge, and may be rarer in a real film.", "At charge +3 in cell 3, the guest binds to or undoes a flaw of the cell's own (N with 2 bonds), which may hold some of the charge, and may be rarer in a real film."]}, "run_times": ["the guest's starting places, by geometry alone, 3 runs: 10 to 34 s each on 4 vCPUs (AMD EPYC, Intel Xeon).", "relaxations with a learned potential, and not DFT, 24 runs (111 atoms): 5 to 29 s each on one shared H100.", "relaxations at each charge, in r²SCAN at the searches' cutoff, in our DFT code, 3 runs (111 atoms): 898 to 1,269 s each on 8 vCPUs (AMD EPYC, AMD EPYC 9755).", "relaxations at each charge, in r²SCAN at the searches' cutoff, in our DFT code, 4 runs (111 atoms): 62 to 154 s each on 4 vCPUs (AMD EPYC 9755).", "relaxations of the film with the guest taken out, in r²SCAN at the searches' cutoff, in our DFT code, 4 runs (110 atoms): 191 to 419 s each on 4 vCPUs (AMD EPYC 9755, Intel Xeon).", "single points in r²SCAN, with the search for lower states, in our DFT code, 4 runs (110 atoms): 53 to 950 s each on 8 vCPUs (AMD EPYC, AMD EPYC 9755, Intel Xeon).", "single points in r²SCAN, then r²SCAN+rVV10, then PBEsol, with the search for lower states, in our DFT code, 15 runs (110 to 111 atoms): 54 to 440 s each on 8 vCPUs (AMD EPYC, AMD EPYC 9755, Intel Xeon).", "single points in HSE06, then DD-PBE0, with the search for lower states, in our DFT code, 3 runs (110 atoms): 12 to 15 s each on one H200.", "single points in HSE06, then DD-PBE0, with the search for lower states, in our DFT code, 12 runs (111 atoms): 15 to 40 s each on one H100.", "the free atom in r²SCAN, in our DFT code (1 atoms): 166 s on 8 vCPUs (AMD EPYC).", "the free atom in r²SCAN+rVV10, in our DFT code (1 atoms): 173 s on 8 vCPUs (AMD EPYC).", "the free atom in PBEsol, in our DFT code (1 atoms): 154 s on 8 vCPUs (AMD EPYC).", "the free atom in HSE06, in our DFT code (1 atoms): 164 s on 8 vCPUs (AMD EPYC).", "the free atom in DD-PBE0, in our DFT code (1 atoms): 228 s on 8 vCPUs (AMD EPYC).", "the guest's own crystal, relaxed in r²SCAN, in our DFT code (4 atoms): 36 s on 8 vCPUs (AMD EPYC).", "the guest's own crystal, relaxed in r²SCAN+rVV10, in our DFT code (4 atoms): 31 s on 8 vCPUs (AMD EPYC).", "the guest's own crystal, relaxed in PBEsol, in our DFT code (4 atoms): 22 s on 8 vCPUs (AMD EPYC)."]}